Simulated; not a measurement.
{"fragment": "cyclo[C(CH3)N(CH3)SiHN(CH3)]", "formula": "SiC4H10N2", "face": "Ni(111)", "about": "Part of a network of reactions for the thermal atomic layer deposition of Ni on itself. The slab was cut from the crystal at rev-vdW-DF2's lattice (a = 3.497 Å), and is 6.1 Å thick, with its lowest 50% of atoms held. It's a magnet in rev-vdW-DF2, with up to 0.7 μB on an atom, and the learned potentials that proposed its structures take no spin. In rev-vdW-DF2's tests of this slab with Cl, CO and an adatom, a finer k-mesh than the energies' moved an energy of adsorption by up to 0.01 eV (0.8%), a wider cell (where the site was the same) by 0.007 eV (0.4%), and more held layers by 0.01 eV (0.6%), where the percentages are of those energies' mean size. r²SCAN+rVV10 makes the clean slab a stronger magnet than rev-vdW-DF2 does (0.81 μB an atom against 0.65), and can stand apart on it: counted from CH₄ and H₂, it puts a C atom 0.48 eV higher, against at most 0.13 on the pure metals without spin.", "method": "Plane-wave PAW DFT. rev-vdW-DF2 made the structures and vibrations, from starts that learned potentials proposed, and r²SCAN+rVV10, optB88-vdW and RPBE are single points on those structures. optB88-vdW is close kin to rev-vdW-DF2, so their agreement shows little, and RPBE has no dispersion, so it binds large fragments too weakly. A star marks what is adsorbed. Each fragment is alone in its cell on a clean face, where a film that grows is crowded and rough. Energies are electronic, with no zero-point energy unless they say so. The slab is Ni64, with its lowest 32 atoms held, in a cell of 0.85 nm² by 22.5 Å, with a dipole correction. Its k-mesh is 2×2 shifted for structures and 3×3 shifted for energies, which are extrapolated from a Gaussian smearing of 0.2 eV. Each energy had a search for lower electronic states. rev-vdW-DF2's also tested for a magnet, and the other methods have spin only where it found one. Free molecules and solids were relaxed in rev-vdW-DF2 too, in cells and meshes of their own, and each method has one cutoff for them and the slab. Atoms count as bonded within 1.22 times the sum of their covalent radii plus 0.1 Å, and hollows of different stacking aren't told apart. Wavenumbers are with the slab held still, so by the reduced mass the stretch of a bond to one of its atoms is too low, by up to about half where that atom is much the lighter.", "search": "The learned potential PET-MAD relaxed 112 starts, which were made by docking it at random sites. It then tried 96 changes to the lowest. Another learned potential relaxed 144 more starts. DFT relaxed 3 of the proposed structures.", "known_errors": ["Against 9 binding energies of H, O and small molecules on Ru, Rh and Ir, derived from measurements, the mean absolute error was 0.33 eV (29% of the mean size) in rev-vdW-DF2, 0.49 (43%) in r²SCAN+rVV10, 0.33 (29%) in optB88-vdW and 0.29 (25%) in RPBE. In rev-vdW-DF2, all of them were too strong. RPBE's error is mostly that of NH₃ and two alkanes, which it binds too weakly or not at all. In rev-vdW-DF2, 7 differences between them of over 0.2 eV (0.61 on average) were 25% off, and 100% had the right sign. So rev-vdW-DF2 missed our pass mark (0.2 eV and 25%, with differences under 50% off and 85% right in sign). Trends between faces are barely tested. No measured case had a halogen, a precursor or a large ligand, or was on Mo or a compound.", "A random 75 early fragments were searched again, about three times as hard and from another seed. In rev-vdW-DF2 that found a state over 0.1 eV lower (3% of a mean formation energy) in 6 of them, by at most 0.8 eV. The larger ones among them had had about 50 to 65 starts on PET-MAD, where later ones have 112."], "first_starts_that_became_something_else_on_PET-MAD": {"[CH3][N]1[SiH]2[N]([CH3])[C]12[CH3]*": 41, "SiHN(C(CH3)(NCH3))(CH3)*": 23, "cyclo[C(CH3)N(CH3)SiN(CH3)]* + H*": 20, "SiN(C(CH3)(NCH3))(CH3)* + H*": 11, "others": 8}, "formation_energy_eV": {"reaction": "4 CH4(g) + 2 NH3(g) + SiH4(g) → cyclo[C(CH3)N(CH3)SiHN(CH3)]* + 8 H2(g)", "r²SCAN+rVV10": 2.93, "optB88-vdW": 2.38, "RPBE": 5.24, "signs": "agree"}, "in_rev-vdW-DF2": {"bonded": "C to 1 Ni; N to 1 Ni (×2); Si to 3 Ni", "bonds_to_the_slab_Å": {"C5–Ni(s)": [2.1], "N6–Ni(s)": [2.0], "Si11–Ni(s)": [2.18, 2.4, 2.49], "N13–Ni(s)": [2.02]}, "own_bonds_Å": {"C1–C5": 1.5, "C5–N6": 1.44, "N6–C7": 1.46, "N6–Si11": 1.88, "Si11–H12": 1.5, "C5–N13": 1.39, "Si11–N13": 1.98, "N13–C14": 1.46}, "bader_charge_e": 0.23, "bader_charges_e": {"C1": 0.03, "C5": 0.61, "N6": -1.29, "C7": 0.32, "Si11": 1.89, "N13": -1.24, "C14": 0.33}, "work_function_eV": {"clean": 5.33, "with_it": 3.65}, "d_band_centre_of_the_bonded_atoms_when_clean_eV": -1.46, "moment_of_the_cell_μB": {"clean": 41.45, "with_it": 39.8}, "largest_move_of_a_slab_atom_Å": 0.33, "wavenumbers_cm-1": "56 81 92 156 173 175 213 215 220 239 255 263 289 314 349 411 507 544 564 597 704 740 856 996 1020 1089 1097 1105 1131 1164 1221 1319 1351 1389 1395 1409 1411 1421 1426 1427 1435 2056 2888 2894 2896 2951 2971 2990 2995 2999 3027", "structure_Å": "C1 0.00 0.00 3.05; H2 -0.64 -0.88 2.91; H3 -0.59 0.88 2.77; H4 0.28 0.08 4.11; C5 1.23 -0.10 2.20; N6 2.14 1.00 2.05; C7 1.99 2.19 2.88; H8 2.84 2.86 2.68; H9 1.07 2.75 2.63; H10 1.98 1.93 3.95; Si11 3.65 -0.10 1.83; H12 4.30 -0.13 3.19; N13 2.05 -1.22 2.15; C14 1.85 -2.41 2.97; H15 0.82 -2.80 2.87; H16 2.05 -2.17 4.03; H17 2.54 -3.19 2.64; Ni(s) 1.20 -1.07 0.33; Ni(s) 2.39 1.14 0.07; Ni(s) 3.75 -1.14 -0.09; Ni(s) 4.89 1.02 0.11"}, "doubts": ["Some of these results are doubtful; see the notes after them."], "notes_on_the_results": {"doubts": ["In DFT 2 of its 3 starts didn't stay whole, and the lowest of those became [CH3][N]1[SiH]2[N]([CH3])[C]12[CH3]*, so this minimum may be a high and short-lived one, whose energy is no guide to how strongly the face binds it."]}, "run_times": ["a search for a fragment's poses with the learned potential PET-MAD (81 atoms): 869 s on 16 vCPUs (AMD EPYC).", "relaxations with a learned potential, and not DFT (81 atoms): 26 s on one shared H100.", "rev-vdW-DF2 relaxation of a slab, 4 runs (64 to 81 atoms): 78 to 1,744 s each on 16 vCPUs (AMD EPYC, Intel Xeon).", "rev-vdW-DF2 single point on a slab, with a search for lower electronic states, 3 runs (64 to 81 atoms): 138 to 168 s each on 16 vCPUs (AMD EPYC, Intel Xeon).", "r²SCAN+rVV10 single point on a slab, with a search for lower electronic states, 2 runs (64 to 81 atoms): 550 to 1,638 s each on 16 vCPUs (Intel Xeon).", "optB88-vdW single point on a slab, with a search for lower electronic states, 2 runs (64 to 81 atoms): 158 to 495 s each on 16 vCPUs (AMD EPYC, Intel Xeon).", "RPBE single point on a slab, with a search for lower electronic states, 2 runs (64 to 81 atoms): 302 to 316 s each on 16 vCPUs (AMD EPYC, Intel Xeon).", "rev-vdW-DF2 force constants of an adsorbate by finite differences in the DFT code, 3 runs (81 atoms): 595 to 1,407 s each on 16 vCPUs (AMD EPYC, Intel Xeon)."]}